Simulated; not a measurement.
{"formula": "Nb2SnC", "space_group": "P6_3/mmc", "property": "the elastic constants, and the bulk, shear and Young's moduli", "method": {"name": "small strains, starting from the crystal as relaxed in vdW-DF3-opt2", "program": "VASP 6.6.1", "run_in": "vdW-DF3-opt2", "as_run": ["VASP strained the relaxed crystal, in vdW-DF3-opt2."], "in_general": "The cell is strained slightly along each independent direction, its atoms are relaxed, and the elastic constants are read from the stresses, in the ground state's own method and magnetic order. The moduli are Hill's means for a dense polycrystal at 0 K. They say how a perfect crystal gives at first, and nothing of when it yields or breaks. Our DFT code, VASP or ABINIT gives the forces and stresses, and our own scripts fit the constants to them. Outside our DFT code they also relax the atoms, and they correct VASP's stress for its cutoff."}, "notes": ["VASP strained the relaxed crystal, in vdW-DF3-opt2."], "values": {"bulk_modulus_in_GPa": 170, "shear_modulus_in_GPa": 85, "Young's_modulus_in_GPa": 218}, "structure": {"cell": {"a": 3.255, "c": 13.776}, "sites": [["Nb", "4f", "1/3", "2/3", 0.5828], ["Sn", "2c", "1/3", "2/3", 0.25], ["C", "2a", 0, 0, 0]], "relaxed_in": "vdW-DF3-opt2", "starting_structure": "a calculated one from the Materials Project"}, "notes_on_the_results": {"notes": ["Elastic constants in GPa (atoms relaxed under strains of about 2%, x along a and y in the plane of a and b): C₁₁ = 264, C₁₂ = 104, C₁₃ = 133, C₃₃ = 263, C₄₄ = 106.", "A polycrystal, by Hill's mean: bulk modulus 170 GPa, shear modulus 84.6 GPa, Young's modulus 218 GPa, Poisson's ratio 0.29."]}, "run_times": {"this_calculation": ["The learned potential PET-OMat, finite-difference Hessian to precondition DFT's relaxation, 4 runs (8 atoms): 9 to 10 s each on 4 vCPUs (AMD EPYC), summing to 37 s.", "VASP, vdW-DF3-opt2 relaxation in a fixed cell for the elastic constants, 4 runs (8 atoms, 2,205 k-points): from 6.1 min (2 steps) to 54 min (3 steps) on 16 vCPUs (AMD EPYC), summing to 94 min.", "Together these used 25 vCPU-hours."]}}